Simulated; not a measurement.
{"formula": "Li2Mo2O5(SeO3)2", "space_group": "Pmn2_1", "property": "relaxed structure and ground state", "method": {"name": "r²SCAN", "program": "dft", "in_general": "The crystal is relaxed with density functional theory in a plane-wave PAW code, using r²SCAN, a meta-GGA functional, with spin. DFT starts from a learned potential's guess (PET-MAD or PET-OMat) where that lies near the starting structure, and from the starting structure too where the guess goes far. A few collinear magnetic orders are tried wherever a moment survives, and the relaxation keeps the starting symmetry unless such an order lowers it. All this is at 0 K, for perfectly ordered crystals, without zero-point energy, spin–orbit coupling, a Hubbard U or long-range dispersion forces."}, "values": {"volume_Å3_per_atom": 13.06, "density_g_per_cm3": 4.04, "formation_energy_eV_per_atom": -1.723, "cohesive_energy_eV_per_atom": 4.71, "band_gap_eV": 2.68, "least_direct_gap_eV": 2.71, "magnetic_order": "none"}, "structure": {"cell": {"a": 8.288, "b": 16.69, "c": 19.266}, "sites": [["Li", "2a", 0, 0.0037, 0], ["Li", "2a", 0, 0.015, 0.4855], ["Li", "2a", 0, 0.4933, 0.2531], ["Li", "2a", 0, 0.4986, 0.732], ["Li", "4b", 0.2256, 0.3391, 0.4943], ["Li", "4b", 0.2266, 0.1652, 0.2415], ["Li", "4b", 0.2319, 0.6729, 0.4866], ["Li", "4b", 0.2318, 0.8369, 0.245], ["Mo", "4b", 0.2017, 0.8621, 0.5709], ["Mo", "4b", 0.2029, 0.8431, 0.0628], ["Mo", "4b", 0.204, 0.0017, 0.8456], ["Mo", "4b", 0.2047, 0.6481, 0.8163], ["Mo", "4b", 0.2065, 0.489, 0.0949], ["Mo", "4b", 0.2073, 0.3504, 0.813], ["Se", "2a", 0, 0.0103, 0.2221], ["Se", "2a", 0, 0.1718, 0.8798], ["Se", "2a", 0, 0.2364, 0.3898], ["Se", "2a", 0, 0.2633, 0.6381], ["Se", "2a", 0, 0.2664, 0.1146], ["Se", "2a", 0, 0.4649, 0.9268], ["Se", "2a", 0, 0.5189, 0.4684], ["Se", "2a", 0, 0.6575, 0.1242], ["Se", "2a", 0, 0.7057, 0.6758], ["Se", "2a", 0, 0.7813, 0.3683], ["Se", "2a", 0, 0.7994, 0.9196], ["Se", "2a", 0, 0.9838, 0.678], ["O", "2a", 0, 0.0048, 0.7649], ["O", "2a", 0, 0.0069, 0.8964], ["O", "2a", 0, 0.1029, 0.2505], ["O", "2a", 0, 0.1818, 0.6839], ["O", "2a", 0, 0.2676, 0.8486], ["O", "2a", 0, 0.274, 0.0308], ["O", "2a", 0, 0.3121, 0.4442], ["O", "2a", 0, 0.4009, 0.7913], ["O", "2a", 0, 0.4798, 0.0143], ["O", "2a", 0, 0.4917, 0.1433], ["O", "2a", 0, 0.5999, 0.7867], ["O", "2a", 0, 0.6135, 0.4907], ["O", "2a", 0, 0.7253, 0.8592], ["O", "2a", 0, 0.7526, 0.0929], ["O", "2a", 0, 0.7873, 0.6228], ["O", "2a", 0, 0.8029, 0.2856], ["O", "2a", 0, 0.891, 0.0327], ["O", "2a", 0, 0.916, 0.5505], ["O", "4b", 0.155, 0.1961, 0.1338], ["O", "4b", 0.1552, 0.2491, 0.5757], ["O", "4b", 0.1558, 0.2573, 0.3307], ["O", "4b", 0.1566, 0.7285, 0.7302], ["O", "4b", 0.1564, 0.4748, 0.5171], ["O", "4b", 0.1558, 0.6152, 0.0787], ["O", "4b", 0.1578, 0.9637, 0.2683], ["O", "4b", 0.1596, 0.4004, 0.9177], ["O", "4b", 0.159, 0.7116, 0.378], ["O", "4b", 0.1603, 0.1322, 0.8352], ["O", "4b", 0.1624, 0.9196, 0.6726], ["O", "4b", 0.1628, 0.7711, 0.9695], ["O", "4b", 0.1685, 0.9847, 0.4139], ["O", "4b", 0.168, 0.0906, 0.5249], ["O", "4b", 0.1693, 0.4108, 0.2687], ["O", "4b", 0.1698, 0.066, 0.0406], ["O", "4b", 0.1689, 0.5718, 0.2926], ["O", "4b", 0.1721, 0.4924, 0.6647], ["O", "4b", 0.1987, 0.8716, 0.1483], ["O", "4b", 0.2004, 0.7904, 0.5071], ["O", "4b", 0.2163, 0.9012, 0.8287], ["O", "4b", 0.222, 0.6112, 0.899], ["O", "4b", 0.2351, 0.2868, 0.7438], ["O", "4b", 0.2371, 0.3885, 0.08]], "relaxed_in": "r²SCAN", "starting_structure": "a measured one from the Crystallography Open Database", "before_relaxation": {"space_group": "Pmn2_1", "cell": {"a": 8.269, "b": 16.655, "c": 19.232}, "sites": [["Li", "2a", 0, 0.0016, 0], ["Li", "2a", 0, 0.0117, 0.4862], ["Li", "2a", 0, 0.4912, 0.2506], ["Li", "2a", 0, 0.4953, 0.7346], ["Li", "4b", 0.216, 0.3392, 0.4954], ["Li", "4b", 0.223, 0.1666, 0.2443], ["Li", "4b", 0.234, 0.6741, 0.4864], ["Li", "4b", 0.235, 0.838, 0.2448], ["Mo", "4b", 0.2011, 0.8625, 0.5733], ["Mo", "4b", 0.2022, 0.8428, 0.0637], ["Mo", "4b", 0.2037, 0.0024, 0.8477], ["Mo", "4b", 0.2042, 0.6478, 0.8172], ["Mo", "4b", 0.2061, 0.4896, 0.0961], ["Mo", "4b", 0.2066, 0.3508, 0.8149], ["Se", "2a", 0, 0.0107, 0.2245], ["Se", "2a", 0, 0.1726, 0.8814], ["Se", "2a", 0, 0.2366, 0.3904], ["Se", "2a", 0, 0.2642, 0.6385], ["Se", "2a", 0, 0.2661, 0.1167], ["Se", "2a", 0, 0.4655, 0.9284], ["Se", "2a", 0, 0.5183, 0.4701], ["Se", "2a", 0, 0.6584, 0.1257], ["Se", "2a", 0, 0.7058, 0.6767], ["Se", "2a", 0, 0.7807, 0.3693], ["Se", "2a", 0, 0.7983, 0.9206], ["Se", "2a", 0, 0.9834, 0.6806], ["O", "2a", 0, 0.0039, 0.7673], ["O", "2a", 0, 0.0078, 0.8986], ["O", "2a", 0, 0.1024, 0.2551], ["O", "2a", 0, 0.1826, 0.6853], ["O", "2a", 0, 0.2693, 0.8493], ["O", "2a", 0, 0.274, 0.0322], ["O", "2a", 0, 0.3126, 0.4442], ["O", "2a", 0, 0.4021, 0.7925], ["O", "2a", 0, 0.4801, 0.0161], ["O", "2a", 0, 0.4916, 0.1455], ["O", "2a", 0, 0.5989, 0.7867], ["O", "2a", 0, 0.613, 0.4939], ["O", "2a", 0, 0.7242, 0.8604], ["O", "2a", 0, 0.7544, 0.0942], ["O", "2a", 0, 0.7878, 0.6239], ["O", "2a", 0, 0.8003, 0.2857], ["O", "2a", 0, 0.8915, 0.0326], ["O", "2a", 0, 0.9177, 0.5523], ["O", "4b", 0.1546, 0.1971, 0.1355], ["O", "4b", 0.1548, 0.2505, 0.578], ["O", "4b", 0.1555, 0.2572, 0.3317], ["O", "4b", 0.1561, 0.7279, 0.7305], ["O", "4b", 0.1567, 0.4736, 0.5182], ["O", "4b", 0.1572, 0.616, 0.0809], ["O", "4b", 0.157, 0.9625, 0.2691], ["O", "4b", 0.159, 0.4019, 0.92], ["O", "4b", 0.1586, 0.7119, 0.3798], ["O", "4b", 0.1604, 0.1331, 0.8372], ["O", "4b", 0.1613, 0.92, 0.6756], ["O", "4b", 0.162, 0.7701, 0.9706], ["O", "4b", 0.1678, 0.9822, 0.4151], ["O", "4b", 0.1704, 0.0925, 0.5247], ["O", "4b", 0.1696, 0.4099, 0.2693], ["O", "4b", 0.1714, 0.065, 0.0435], ["O", "4b", 0.1712, 0.5716, 0.2944], ["O", "4b", 0.172, 0.4907, 0.6656], ["O", "4b", 0.1996, 0.873, 0.1486], ["O", "4b", 0.2009, 0.7931, 0.5076], ["O", "4b", 0.217, 0.902, 0.8334], ["O", "4b", 0.2223, 0.6094, 0.8992], ["O", "4b", 0.2358, 0.2891, 0.7452], ["O", "4b", 0.2369, 0.3889, 0.0828]]}}, "measured": ["The calculation began from the structure of COD 4330274 (Inorganic Chemistry, 2012, doi:10.1021/ic301334c)."], "notes_on_the_results": {"notes": ["Relaxed Li₂Mo₂O₅(SeO₃)₂: space group Pmn2_1, 204 atoms in the primitive cell, 13.06 Å³ per atom, 4.04 g/cm³", "Neighbours: Li1 and Li4 have 4 O at 1.92 to 2.00 Å [LiO₄ tetrahedron, angles 94 to 114°]. Li2 and Li3 have 5 O at 1.99 to 2.12 Å [LiO₅ square pyramid]. Li5, Li6 and Li7 have 6 O at 2.02 to 2.54 Å. Li8 has 6 O (5 at 1.97 to 2.25 and 1 at 2.53 Å). Mo1, Mo2, Mo3 and Mo6 have 6 O (2 at 1.70 to 1.72, 2 at 1.94 to 1.97 and 2 at 2.19 to 2.33 Å, the nearest two 102 to 104° apart) [MoO₆ octahedron, uneven bonds, angles 71 to 104°]. Mo4 and Mo5 have 6 O (2 at 1.70 to 1.72 and 4 at 1.95 to 2.32 Å, the nearest two 103 to 104° apart) [MoO₆ octahedron, uneven bonds, angles 71 to 104°]. Se1, Se2, Se3, Se4, Se5, Se6, Se7, Se8, Se9, Se10, Se11 and Se12 have 3 O at 1.62 to 1.78 Å [SeO₃ trigonal pyramid]. O1, O5, O9, O13, O14 and O15 have 1 Se at 1.70 to 1.71 Å and 2 Mo at 2.29 to 2.33 Å. O2, O8, O10, O11, O17 and O18 have 2 Mo at 1.94 to 1.96 Å and 1 Li at 1.98 to 2.12 Å. O3, O7, O12 and O16 have 1 Se at 1.63 to 1.64 Å and 2 Li at 2.15 to 2.16 Å. O4 and O6 have 1 Se at 1.62 Å and 2 Li at 2.53 to 2.54 Å. O19, O20, O21, O23, O25 and O27 have 1 Se at 1.76 to 1.78 Å, 1 Mo at 1.95 to 1.98 Å (Se–O–Mo 129 to 134°) and 1 Li at 2.22 to 2.38 Å. O22, O24, O26, O28, O29 and O30 have 1 Se at 1.71 to 1.72 Å, 1 Li at 2.02 to 2.15 Å and 1 Mo at 2.17 to 2.22 Å. O31, O32, O33, O34, O35, O36, O37, O38, O39, O40, O41 and O42 have 1 Mo at 1.70 to 1.72 Å and 1 Li at 1.92 to 2.09 Å. The shortest Mo–Mo distance is 3.34 Å, Li–Mo 3.36 Å and Li–Li 3.74 Å.", "Formation energy: −1.723 eV per atom, from bcc Li (space group Im-3m), bcc Mo (space group Im-3m), trigonal Se (space group P3_121) and O₂ molecules.", "Magnetism: no moments survive from a start with parallel spins.", "Band gap (r²SCAN): 2.68 eV, indirect, from Γ to the zone-boundary point k = (0.5, 0.5, 0). The least direct gap is 2.71 eV, at the zone-boundary point k = (0.5, 0.5, 0). Here k is in the reciprocal axes of the conventional cell."]}, "run_times": {"this_calculation": ["The learned potential PET-MAD, first guess at the structure, which DFT may not use (204 atoms): 54 s on 4 vCPUs (Intel Xeon).", "r²SCAN single point, 2 runs (204 atoms): 2.7 min (4 k-points, spin-polarised) and 4.2 min (16 k-points) on 16 vCPUs (AMD EPYC).", "r²SCAN relaxation (204 atoms, 4 k-points, 8 steps): 5.4 min on 16 vCPUs (AMD EPYC).", "r²SCAN single point with band energies, 2 runs (204 atoms, 4 k-points): 3.5 min (bands at 15 k-points) and 5.5 min (bands at 21 k-points) on 16 vCPUs (AMD EPYC).", "Together these used 5.8 vCPU-hours."]}}